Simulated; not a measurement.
{"formula": "BeO", "space_group": "P6_3mc", "property": "a dopant's or impurity's charge states, levels and formation energy", "of": {"defect": "Se on O's site"}, "series": ["Guests on O's site in BeO (P6_3mc)", "Se on O's site in different crystals"], "results": {"r²SCAN": {"method": {"name": "r²SCAN supercell at one k-point, searched from several starting structures in PBEsol, corrected for its size, and set against HSE06's band edges, with the energies of the states that are stable or nearly so from a larger supercell of 224 atoms", "program": "VASP 6.6.1 for the supercells and the alignment of the band edges, and our DFT code for the host's permittivities, gap in HSE06 and competing phases, with our own scripts for the search, the relaxations and the size correction", "known_error": "As it's run here, against 16 measured levels of s and p elements on a site (12 in Si or Ge), this method was 0.09 eV off on average, or 7% of the gap (34% at worst), where guessing mid-gap is 31% off. That passed our mark. It gave no value for 2 more. The tests of the method as it's run here weren't blind: the calculation, and our rules for which values count, were refined after results on those cases had been seen, though nothing was fitted to them. Formation energies were checked only for 8 interstitial 3d metals in Si, and were 0.43 eV (16%) from measured ones on average, and mostly too low.", "formation_energies": "They are VASP's, all lowered by 0.18 eV, which is our DFT code's difference from it on single points at a charge of 0, each with its own elements. That is because VASP's PAW files here are lighter."}, "values": {"host_band_gap_in_HSE06_eV": 9.56, "stable_charges": [6, 4, 3, 2, 1, 0, -2], "further_charges_may_be_stable": true, "transition_levels": [{"charges": "+6/+4", "above_valence_band_eV": 0.33, "below_conduction_band_eV": 9.23}, {"charges": "+4/+3", "above_valence_band_eV": 0.81, "below_conduction_band_eV": 8.75}, {"charges": "+3/+2", "above_valence_band_eV": 0.98, "below_conduction_band_eV": 8.59}, {"charges": "+2/+1", "above_valence_band_eV": 1.77, "below_conduction_band_eV": 7.79}, {"charges": "+1/0", "above_valence_band_eV": 2.42, "below_conduction_band_eV": 7.14}, {"charges": "0/-2", "above_valence_band_eV": 8.96, "below_conduction_band_eV": 0.61}], "formation_energy_with_fermi_level_at_valence_band_top_eV": {"+6": -1.76, "+5": -1.05, "+4": -1.1, "+3": -0.29, "+2": 0.69, "+1": 2.46, "0": 4.88, "-1": 14.03, "-2": 22.8}, "formation_energy_with_fermi_level_in_mid_gap_eV": 4.88, "growth_for_these_energies": {"favours_the_defect": "most", "chemical_potentials_from_elements_at_0_K_eV": {"Se": 0.0, "O": -4.08}, "in_equilibrium_with": ["solid BeSe from the Materials Project"]}, "unpaired_electrons": {"+6": 0, "+4": 0, "+3": 1, "+2": 0, "+1": 1, "0": 0, "-2": 0}, "capture_of_a_carrier": {"charge_before": 1, "captures": "electron", "zero_phonon_line_eV": 7.14, "relaxation_energy_eV": 1.43, "mean_phonon_energy_meV": 92, "huang_rhys_factor": 15.7, "classical_barrier_to_nonradiative_capture_eV": 5.69, "emission_peak_if_radiative_eV": 5.71, "emission_width_at_300_K_eV": 0.88}}, "bader_charges": {"method": "Bader's partition of r²SCAN's density in our DFT code, on VASP's structures and spins, in units of e. They are usually much smaller than formal charges.", "doubt": "For this defect, or for many in silicon, our DFT code warned of the partition, or left some electrons in basins without a nucleus. So all these charges may be far off.", "by_the_cell's_charge": {"+6": {"guest": 2.06, "atom_that_it_replaces": -1.76, "nearest_neighbours": [{"element": "O", "count": 4, "mean_charge": -1.42, "in_the_perfect_crystal": -1.76}]}, "+4": {"guest": 0.76, "atom_that_it_replaces": -1.76, "nearest_neighbours": [{"element": "Be", "count": 1, "mean_charge": 1.75, "in_the_perfect_crystal": 1.76}, {"element": "O", "count": 2, "mean_charge": -1.36, "in_the_perfect_crystal": -1.76}]}, "+3": {"guest": 0.21, "atom_that_it_replaces": -1.76, "nearest_neighbours": [{"element": "Be", "count": 1, "in_the_perfect_crystal": 1.76}, {"element": "O", "count": 1, "mean_charge": -1.35, "in_the_perfect_crystal": -1.76}]}, "+2": {"guest": -0.38, "atom_that_it_replaces": -1.76, "nearest_neighbours": [{"element": "Be", "count": 4, "in_the_perfect_crystal": 1.76}, {"element": "O", "count": 1, "mean_charge": -1.41, "in_the_perfect_crystal": -1.76}]}, "+1": {"guest": -0.95, "atom_that_it_replaces": -1.76, "nearest_neighbours": [{"element": "Be", "count": 4, "in_the_perfect_crystal": 1.76}]}, "0": {"guest": -1.59, "atom_that_it_replaces": -1.76, "nearest_neighbours": [{"element": "Be", "count": 4, "in_the_perfect_crystal": 1.76}]}, "−2": {"guest": -1.6, "atom_that_it_replaces": -1.76, "nearest_neighbours": [{"element": "Be", "count": 4, "mean_charge": 1.71, "in_the_perfect_crystal": 1.76}]}}}, "second_code": {"method": "Our DFT code repeated the stable states in r²SCAN as single points on VASP's structures and spins, with its own PAW files and its own energies of the elements. It then searched each for a lower electronic state, with the spin free and the atoms held. The structures, the band edges, any change in a larger supercell and any hydrogen-like estimate are taken from the first calculation, so those aren't checked.", "levels_above_valence_band": {"(+6/+4)": {"VASP_eV": 0.33, "dft_eV": 0.36, "difference_as_percent_of_the_gap": 0.3}, "(+4/+3)": {"VASP_eV": 0.81, "dft_eV": 0.79, "difference_as_percent_of_the_gap": -0.2}, "(+3/+2)": {"VASP_eV": 0.98, "dft_eV": 0.96, "difference_as_percent_of_the_gap": -0.2}, "(+2/+1)": {"VASP_eV": 1.77, "dft_eV": 1.76, "difference_as_percent_of_the_gap": -0.2}, "(+1/0)": {"VASP_eV": 2.42, "dft_eV": 2.39, "difference_as_percent_of_the_gap": -0.3}, "(0/−2)": {"VASP_eV": 8.96, "dft_eV": 8.93, "difference_as_percent_of_the_gap": -0.2}}, "formation_energy_from_the_elements_in_mid_gap": {"VASP_eV": 9.14, "dft_eV": 8.96, "difference_as_percent": -1.9}, "search_by_charge": {"+6": "It found no state more than 0.05 eV lower.", "+4": "It found no state more than 0.05 eV lower.", "+3": "It found no state more than 0.05 eV lower.", "+2": "It found no state more than 0.05 eV lower.", "+1": "It found no state more than 0.05 eV lower.", "0": "It found no state more than 0.05 eV lower.", "−2": "It found no state more than 0.05 eV lower."}}, "g0w0": {"method": "Our DFT code ran G₀W₀ from r²SCAN, without spin–orbit coupling, on the host's own cell, with a k-mesh of 5×5×3, and on the defect's closed shells, with the supercell's 104 sites and one k-point. A closed shell's quasiparticle gives the level with the atoms held, and our own code corrects that for the cell's size, taking its charge as a point. VASP's energy of the relaxation that follows is added where an electron leaves, and subtracted where one arrives. A level that takes several electrons at once is the mean of its steps. These levels weren't converged in the cell's size or checked against measurements, and a d or f level can depend strongly on the functional from which G₀W₀ starts.", "host's_gap_eV": 11.27, "levels": {"(+6/+4)": {"r²SCAN's_level_as_percent_of_HSE06's_gap": 3, "G₀W₀'s_level_above_its_valence_band_eV": 0.92, "as_percent_of_its_gap": 8, "steps": [{"from_charge": 6, "to_charge": 5, "G₀W₀'s_level_with_the_atoms_held_eV": 3.23, "change_in_a_larger_supercell_eV": 0.33}, {"from_charge": 4, "to_charge": 5, "G₀W₀'s_level_with_the_atoms_held_eV": -1.07, "change_in_a_larger_supercell_eV": -0.04}]}, "(+4/+3)": {"r²SCAN's_level_as_percent_of_HSE06's_gap": 8, "G₀W₀'s_level_above_its_valence_band_eV": 1.53, "as_percent_of_its_gap": 14, "steps": [{"from_charge": 4, "to_charge": 3, "G₀W₀'s_level_with_the_atoms_held_eV": 3.17, "change_in_a_larger_supercell_eV": 0.62}]}, "(+3/+2)": {"r²SCAN's_level_as_percent_of_HSE06's_gap": 10, "G₀W₀'s_level_above_its_valence_band_eV": 1.45, "as_percent_of_its_gap": 13, "steps": [{"from_charge": 2, "to_charge": 3, "G₀W₀'s_level_with_the_atoms_held_eV": 0.29, "change_in_a_larger_supercell_eV": 0.06}]}, "(+2/+1)": {"r²SCAN's_level_as_percent_of_HSE06's_gap": 19, "G₀W₀'s_level_above_its_valence_band_eV": 2.55, "as_percent_of_its_gap": 23, "steps": [{"from_charge": 2, "to_charge": 1, "G₀W₀'s_level_with_the_atoms_held_eV": 5.49, "r²SCAN's_relaxation_energy_eV": 3.05, "change_in_a_larger_supercell_eV": 0.11}]}, "(+1/0)": {"r²SCAN's_level_as_percent_of_HSE06's_gap": 25, "G₀W₀'s_level_above_its_valence_band_eV": 2.98, "as_percent_of_its_gap": 26, "steps": [{"from_charge": 0, "to_charge": 1, "r²SCAN's_relaxation_energy_eV": 1.13, "change_in_a_larger_supercell_eV": -0.02}]}}}}, "HSE06": {"method": {"name": "HSE06 supercell at one k-point, with the atoms relaxed from where r²SCAN left them after a search in PBEsol, and corrected for its size, with r²SCAN's changes of energy in a larger supercell of 224 atoms", "program": "Our DFT code, after the semilocal runs in VASP 6.6.1, with our own scripts for the search, the relaxations and the size correction", "known_error": "As it's run here, against 18 measured levels of s and p elements on a site (13 in Si or Ge), this method was 0.08 eV off on average, or 9% of the gap (36% at worst), and mostly too high, where guessing mid-gap is 32% off. That passed our mark. The tests of the method as it's run here weren't blind: the calculation, and our rules for which values count, were refined after results on those cases had been seen, though nothing was fitted to them."}, "values": {"host_band_gap_eV": 9.56, "stable_charges": [6, 4, 2, 1, 0, -2], "further_charges_may_be_stable": true, "transition_levels": [{"charges": "+6/+4", "above_valence_band_eV": 0.32, "below_conduction_band_eV": 9.24}, {"charges": "+4/+2", "above_valence_band_eV": 0.81, "below_conduction_band_eV": 8.76}, {"charges": "+2/+1", "above_valence_band_eV": 1.8, "below_conduction_band_eV": 7.77}, {"charges": "+1/0", "above_valence_band_eV": 2.21, "below_conduction_band_eV": 7.35}, {"charges": "0/-2", "above_valence_band_eV": 8.76, "below_conduction_band_eV": 0.81}], "capture_of_a_carrier": {"charge_before": 1, "captures": "electron", "zero_phonon_line_eV": 7.35, "relaxation_energy_eV": 1.47, "mean_phonon_energy_meV": 91, "huang_rhys_factor": 16.1, "classical_barrier_to_nonradiative_capture_eV": 5.91, "emission_peak_if_radiative_eV": 5.89, "emission_width_at_300_K_eV": 0.89}}}, "DD-RSH-CAM": {"method": {"name": "DD-RSH-CAM supercell at one k-point, with the atoms relaxed from where r²SCAN left them after a search in PBEsol, and corrected for its size, with r²SCAN's changes of energy in a larger supercell of 224 atoms", "program": "Our DFT code, after the semilocal runs in VASP 6.6.1, with our own scripts for the search, the relaxations and the size correction", "known_error": "As it's run here, against 16 measured levels of s and p elements on a site (13 in Si or Ge), this method was 0.10 eV off on average, or 10% of the gap (42% at worst), and mostly too high, where guessing mid-gap is 31% off. That passed our mark. It gave no value for 2 more. The tests of the method as it's run here weren't blind: the calculation, and our rules for which values count, were refined after results on those cases had been seen, though nothing was fitted to them."}, "values": {"host_band_gap_eV": 11.66, "stable_charges": [6, 4, 2, 1, 0, -2], "further_charges_may_be_stable": true, "transition_levels": [{"charges": "+6/+4", "above_valence_band_eV": 1.81, "below_conduction_band_eV": 9.85}, {"charges": "+4/+2", "above_valence_band_eV": 2.2, "below_conduction_band_eV": 9.46}, {"charges": "+2/+1", "above_valence_band_eV": 3.23, "below_conduction_band_eV": 8.43}, {"charges": "+1/0", "above_valence_band_eV": 3.54, "below_conduction_band_eV": 8.12}, {"charges": "0/-2", "above_valence_band_eV": 10.21, "below_conduction_band_eV": 1.45}], "capture_of_a_carrier": {"charge_before": 1, "captures": "electron", "zero_phonon_line_eV": 8.12, "relaxation_energy_eV": 1.58, "mean_phonon_energy_meV": 92, "huang_rhys_factor": 17.1, "classical_barrier_to_nonradiative_capture_eV": 6.79, "emission_peak_if_radiative_eV": 6.55, "emission_width_at_300_K_eV": 0.92}}}}, "formation_energy_from_the_elements_in_mid_gap": {"about": "The guest comes from its element at 0 K, and any atom that it replaces returns to its own, so no compound limits their chemical potentials. The Fermi level is in the middle of HSE06's gap, and each method has its own lowest charge there. The elements have r²SCAN's structures and magnetic orders in each method, but for weak moments and moves worth under 0.05 eV, and any change that r²SCAN found in a larger supercell is added in each. Unless it's noted otherwise, the r²SCAN and rev-vdW-DF2 values are VASP's, shifted by our DFT code's difference from it on single points in r²SCAN. The HSE06 value comes from the same code and supercells as its levels, with no dispersion forces. The rev-vdW-DF2 value comes from single points in VASP on r²SCAN's structures and spins, at each charge within 0.5 eV of the lowest in r²SCAN. HSE06's and rev-vdW-DF2's formation energies haven't been checked against measurements.", "r²SCAN": {"program": "VASP, shifted towards our DFT code", "charge": 0, "energy_eV": 8.96}, "HSE06": {"program": "our DFT code", "charge": 0, "energy_eV": 8.54, "by_charge_with_fermi_level_at_valence_band_top_eV": {"+6": 2.27, "+4": 2.91, "+2": 4.53, "+1": 6.33, "0": 8.54, "−2": 26.05}}, "rev-vdW-DF2": {"program": "VASP, shifted towards our DFT code", "charge": 0, "energy_eV": 8.96}, "agreement": {"on_the_sign": "they agree", "spread_eV": 0.42, "spread_as_percent_of_the_mean_size": 5}}, "explaining_quantities": {"about": "These are for the first supercell, and the charges that came out stable, except those whose energy is only an estimate. Each functional relaxes from the last one's structure, and stops once it's predicted to gain under 8 meV more (16 in r²SCAN, after its first step), so distances may be a few hundredths of an Å off its own minimum, or still the last one's. One k-point can split bonds that should be equal, by as much as 6% for a soft centre in a narrow gap, and so a splitting of that size doesn't show a real distortion. A guest's move off its site may be false too. Orbitals are Kohn–Sham ones at the supercell's one k-point, which misses the band edges, and count from that functional's own valence-band top with no correction for the cell's charge, so they aren't transition levels. The nearest atoms needn't all be bonded.", "host_band_edges_on_r²SCAN's_structure_with_the_mean_potentials_aligned": {"r²SCAN": {"valence_band_top_eV": 0.0, "conduction_band_bottom_eV": 8.57}, "HSE06": {"valence_band_top_eV": -0.89, "conduction_band_bottom_eV": 8.67}}, "host_static_permittivity_in_r²SCAN_principal_values": [6.7, 6.7, 7.5], "r²SCAN": {"moments_and_shares": "within VASP's atomic spheres", "nearest_atoms_of_the_replaced_atom_Å": {"Be": [1.64, 1.64, 1.64, 1.65]}, "by_charge": {"+6": {"nearest_atoms_Å": {"O": [1.75]}, "guest_off_its_site_Å": 1.25, "largest_move_of_a_host_atom_Å": 2.03, "the_cell's_moment_μB": 0, "highest_filled_orbital": {"eV": -0.36, "percent_on_the_guest": 0}, "lowest_empty_orbital": {"eV": 3.65, "percent_on_the_guest": 54}}, "+4": {"nearest_atoms_Å": {"Be": [2.23, 2.34]}, "guest_off_its_site_Å": 0.58, "the_cell's_moment_μB": 0, "highest_filled_orbital": {"eV": 0.74, "percent_on_the_guest": 49}, "lowest_empty_orbital": {"eV": 2.57, "percent_on_the_guest": 49}}, "+3": {"nearest_atoms_Å": {"Be": [2.06, 2.31, 2.32, 2.33]}, "guest_off_its_site_Å": 0.36, "largest_move_of_a_host_atom_Å": 0.95, "the_cell's_moment_μB": 1, "moment_on_the_guest_μB": 0.46, "highest_filled_orbital": {"eV": 0.81, "percent_on_the_guest": 45}, "lowest_empty_orbital": {"eV": 1.72, "percent_on_the_guest": 55}}, "+2": {"nearest_atoms_Å": {"O": [1.93], "Be": [2.13, 2.14, 2.32]}, "guest_off_its_site_Å": 0.28, "largest_move_of_a_host_atom_Å": 0.87, "the_cell's_moment_μB": 0, "highest_filled_orbital": {"eV": 1.08, "percent_on_the_guest": 47}, "lowest_empty_orbital": {"eV": 3.66, "percent_on_the_guest": 49}}, "+1": {"nearest_atoms_Å": {"Be": [2.03, 2.3]}, "guest_off_its_site_Å": 0.03, "largest_move_of_a_host_atom_Å": 0.69, "the_cell's_moment_μB": 1, "moment_on_the_guest_μB": 0.46, "highest_filled_orbital": {"eV": 1.27, "percent_on_the_guest": 46}, "lowest_empty_orbital": {"eV": 2.38, "percent_on_the_guest": 57}}, "0": {"no_atom_moved_in_this_functional": true, "nearest_atoms_Å": {"Be": [1.99, 1.99, 1.99]}, "guest_off_its_site_Å": 0.03, "largest_move_of_a_host_atom_Å": 0.38, "the_cell's_moment_μB": 0, "highest_filled_orbital": {"eV": 1.62, "percent_on_the_guest": 47}, "lowest_empty_orbital": {"eV": 9.08, "percent_on_the_guest": 1}}, "-2": {"nearest_atoms_Å": {"Be": [1.99, 2.0, 2.07]}, "guest_off_its_site_Å": 0.2, "largest_move_of_a_host_atom_Å": 0.92, "the_cell's_moment_μB": 0, "highest_filled_orbital": {"eV": 5.04, "percent_on_the_guest": 1}, "lowest_empty_orbital": {"eV": 9.17, "percent_on_the_guest": 2}}}}, "HSE06": {"moments_and_shares": "Hirshfeld's and Voronoi's, in our DFT code", "nearest_atoms_of_the_replaced_atom_Å": {"Be": [1.64, 1.64, 1.64, 1.65]}, "by_charge": {"+6": {"nearest_atoms_Å": {"O": [1.85]}, "guest_off_its_site_Å": 1.27, "largest_move_of_a_host_atom_Å": 2.03, "the_cell's_moment_μB": 0, "highest_filled_orbital": {"eV": -0.35, "percent_on_the_guest": 0}, "lowest_empty_orbital": {"eV": 5.09, "percent_on_the_guest": 47}}, "+4": {"nearest_atoms_Å": {"Be": [2.21, 2.36]}, "guest_off_its_site_Å": 0.6, "the_cell's_moment_μB": 0, "highest_filled_orbital": {"eV": 1.01, "percent_on_the_guest": 48}, "lowest_empty_orbital": {"eV": 4.04, "percent_on_the_guest": 43}}, "+2": {"nearest_atoms_Å": {"O": [1.91], "Be": [2.12, 2.13, 2.36]}, "guest_off_its_site_Å": 0.27, "largest_move_of_a_host_atom_Å": 0.88, "the_cell's_moment_μB": 0, "highest_filled_orbital": {"eV": 1.25, "percent_on_the_guest": 43}, "lowest_empty_orbital": {"eV": 5.17, "percent_on_the_guest": 41}}, "+1": {"nearest_atoms_Å": {"Be": [2.03, 2.31]}, "guest_off_its_site_Å": 0.03, "largest_move_of_a_host_atom_Å": 0.7, "the_cell's_moment_μB": 1, "moment_on_the_guest_μB": 0.55, "highest_filled_orbital": {"eV": 1.45, "percent_on_the_guest": 42}, "lowest_empty_orbital": {"eV": 3.46, "percent_on_the_guest": 51}}, "0": {"nearest_atoms_Å": {"Be": [1.97, 1.98, 1.99]}, "guest_off_its_site_Å": 0.02, "largest_move_of_a_host_atom_Å": 0.38, "the_cell's_moment_μB": 0, "highest_filled_orbital": {"percent_on_the_guest": 42}, "lowest_empty_orbital": {"eV": 10.08, "percent_on_the_guest": 0}}, "-2": {"nearest_atoms_Å": {"Be": [2.04, 2.04]}, "guest_off_its_site_Å": 0.23, "largest_move_of_a_host_atom_Å": 0.92, "the_cell's_moment_μB": 0, "highest_filled_orbital": {"eV": 5.28, "percent_on_the_guest": 1}, "lowest_empty_orbital": {"eV": 10.15, "percent_on_the_guest": 2}}}}, "DD-RSH-CAM": {"moments_and_shares": "Hirshfeld's and Voronoi's, in our DFT code", "nearest_atoms_of_the_replaced_atom_Å": {"Be": [1.64, 1.64, 1.64, 1.65]}, "by_charge": {"+6": {"nearest_atoms_Å": {"O": [1.8, 2.16]}, "guest_off_its_site_Å": 1.3, "largest_move_of_a_host_atom_Å": 2.06, "the_cell's_moment_μB": 0, "highest_filled_orbital": {"eV": -0.39, "percent_on_the_guest": 0}, "lowest_empty_orbital": {"eV": 7.68, "percent_on_the_guest": 47}}, "+4": {"nearest_atoms_Å": {"O": [1.8], "Be": [2.2, 2.38]}, "guest_off_its_site_Å": 0.62, "largest_move_of_a_host_atom_Å": 1.12, "the_cell's_moment_μB": 0, "highest_filled_orbital": {"percent_on_the_guest": 50}, "lowest_empty_orbital": {"eV": 6.52, "percent_on_the_guest": 43}}, "+2": {"nearest_atoms_Å": {"Be": [2.13, 2.14]}, "guest_off_its_site_Å": 0.28, "largest_move_of_a_host_atom_Å": 0.89, "the_cell's_moment_μB": 0, "highest_filled_orbital": {"eV": 1.67, "percent_on_the_guest": 46}, "lowest_empty_orbital": {"eV": 7.67, "percent_on_the_guest": 40}}, "+1": {"nearest_atoms_Å": {"Be": [2.03, 2.03, 2.04, 2.35]}, "guest_off_its_site_Å": 0.02, "largest_move_of_a_host_atom_Å": 0.71, "the_cell's_moment_μB": 1, "moment_on_the_guest_μB": 0.59, "highest_filled_orbital": {"eV": 1.85, "percent_on_the_guest": 45}, "lowest_empty_orbital": {"eV": 5.71, "percent_on_the_guest": 53}}, "0": {"nearest_atoms_Å": {"Be": [1.99, 2.0, 2.0]}, "guest_off_its_site_Å": 0.03, "largest_move_of_a_host_atom_Å": 0.39, "the_cell's_moment_μB": 0, "highest_filled_orbital": {"eV": 2.21, "percent_on_the_guest": 44}, "lowest_empty_orbital": {"eV": 12.25, "percent_on_the_guest": 0}}, "-2": {"nearest_atoms_Å": {"Be": [2.03, 2.06]}, "guest_off_its_site_Å": 0.21, "largest_move_of_a_host_atom_Å": 0.93, "the_cell's_moment_μB": 0, "highest_filled_orbital": {"eV": 5.79, "percent_on_the_guest": 1}, "lowest_empty_orbital": {"eV": 12.32, "percent_on_the_guest": 1}}}}}, "structure": {"host": {"relaxed_in": "r²SCAN", "relaxed_by": "our DFT code", "cell": {"a": 2.691, "c": 4.371}, "sites": [["Be", "2b", "1/3", "2/3", 0], ["O", "2b", "1/3", "2/3", 0.3777]], "starting_structure": "a measured one from the Crystallography Open Database"}, "defect_in_r²SCAN": {"supercell_vectors_Å": [[6.727, 6.991, 0.0], [-2.691, 9.321, 0.0], [4.036, 2.33, 8.741]], "the_16_nearest_atoms_from_the_guest_by_charge_Å": {"+6": [["O", 0.25, -1.72, -0.04], ["O", 1.62, 0.65, -0.04], ["O", 0.2, -0.12, -1.86], ["O", 0.34, -0.19, 2.07], ["Be", 1.65, -0.96, 1.74], ["Be", 0.25, -1.84, -1.86], ["Be", 1.72, 0.69, -1.87], ["Be", -1.14, 0.66, -2.45], ["Be", -2.78, -0.32, 0.63], ["Be", -1.1, 2.58, 0.64], ["Be", 1.63, 2.32, 0.55], ["Be", -1.21, -2.56, 0.55], ["O", 0.26, 2.93, -0.03], ["O", -2.41, -1.68, -0.03], ["Be", -1.16, 0.68, 2.73], ["Be", 1.71, -2.64, 0.42]], "+4": [["O", 0.2, 1.27, -1.35], ["O", -1.0, -0.81, -1.35], ["Be", 0.29, -0.17, -2.2], ["Be", -1.65, -1.04, 1.29], ["Be", 0.08, 1.95, 1.29], ["Be", 1.81, -1.06, 1.13], ["O", 1.62, -0.94, -1.83], ["O", -1.25, 2.33, 0.58], ["O", -2.65, -0.09, 0.58], ["O", 1.49, 2.19, 0.61], ["O", -1.2, -2.39, 0.6], ["Be", -1.27, 2.28, -1.06], ["Be", -2.62, -0.06, -1.06], ["O", 1.53, -2.46, 0.51], ["O", 2.89, -0.1, 0.53], ["Be", 1.6, 2.24, -1.06]], "+3": [["O", 0.95, -0.55, -1.52], ["Be", 1.53, -0.91, 1.03], ["Be", -0.19, 2.1, 0.93], ["Be", -1.93, -0.89, 0.94], ["Be", -0.3, 0.17, -2.3], ["O", 2.62, 0.08, 0.35], ["O", 1.23, -2.34, 0.34], ["O", -1.61, -0.69, -2.02], ["O", -0.21, 1.74, -2.03], ["O", 1.18, 2.44, 0.27], ["O", -1.55, -2.25, 0.28], ["Be", 2.59, 0.16, -1.29], ["Be", 1.15, -2.34, -1.29], ["O", 1.22, -0.72, 2.55], ["O", -2.91, 0.09, 0.27], ["O", -1.54, 2.48, 0.27]], "+2": [["O", 0.0, 1.12, -1.58], ["Be", 0.0, 1.77, 0.94], ["Be", -1.67, -1.08, 0.76], ["Be", 1.67, -1.1, 0.77], ["Be", 0.0, -0.32, -2.3], ["O", 1.41, 2.25, 0.28], ["O", -1.4, 2.27, 0.27], ["O", -1.41, -1.04, -2.09], ["O", 1.42, -1.04, -2.09], ["O", 2.81, -0.19, 0.2], ["O", -2.81, -0.17, 0.19], ["O", 0.0, 1.44, 2.48], ["O", 1.35, -0.96, 2.35], ["O", -1.36, -0.96, 2.35], ["Be", 1.41, 2.14, -1.35], ["O", 1.38, -2.55, 0.19]], "+1": [["Be", 1.65, -0.96, 0.65], ["Be", -0.01, 1.91, 0.65], ["Be", -1.67, -0.95, 0.65], ["Be", 0.0, 0.0, -2.3], ["O", -0.01, 1.6, -2.22], ["O", -1.39, -0.8, -2.22], ["O", 1.38, -0.8, -2.22], ["Be", -0.01, 0.0, 2.75], ["O", 1.38, -0.81, 2.25], ["O", -0.01, 1.6, 2.25], ["O", -1.4, -0.8, 2.25], ["O", 1.39, 2.42, 0.03], ["O", 1.4, -2.42, 0.03], ["O", 2.79, -0.02, 0.04], ["O", -2.8, -0.01, 0.03], ["O", -1.38, 2.44, 0.03]], "0": [["Be", -1.62, -0.93, 0.67], ["Be", 0.0, 1.87, 0.68], ["Be", 1.62, -0.94, 0.68], ["Be", 0.0, 0.0, -2.01], ["Be", 0.0, 0.0, 2.72], ["O", -1.4, -0.81, -2.26], ["O", 0.0, 1.62, -2.26], ["O", 1.4, -0.81, -2.27], ["O", 1.39, 2.42, 0.03], ["O", 1.4, -2.41, 0.03], ["O", -2.79, 0.0, 0.03], ["O", 2.79, -0.03, 0.03], ["O", -1.42, -2.41, 0.03], ["O", -1.37, 2.44, 0.03], ["O", -1.41, -0.81, 2.29], ["O", 0.0, 1.63, 2.29]], "-2": [["Be", 1.68, -0.84, 0.65], ["Be", 0.12, 1.89, 0.65], ["Be", 0.2, 0.13, -2.0], ["Be", -1.81, -1.01, -0.01], ["Be", 0.12, 0.09, 2.74], ["O", -1.23, -2.5, 0.16], ["O", 1.54, -2.32, 0.04], ["O", -1.22, -0.68, 2.42], ["O", -1.06, -0.6, -2.51], ["O", -2.78, 0.23, 0.19], ["O", -1.22, 2.53, 0.04], ["O", 1.55, -0.72, 2.26], ["O", 0.18, 1.72, -2.26], ["O", 0.15, 1.72, 2.26], ["O", 1.59, -0.69, -2.27], ["O", 2.88, 0.06, 0.03]]}}}, "notes": {"on all the methods": ["Charges from +6 to −2 were calculated, in a supercell of 104 atoms whose images lie 9.7 Å apart. There, at one mean-value k-point, away from Γ, VASP relaxed 159 defect structures with PBEsol, and then, with r²SCAN, the best at each charge that the defect held. A relaxation stops, often at its first step in the second functional, once it is predicted to gain under 4 meV more in the first or 8 meV in the second (16 after its first step), and that gain is counted. One that runs out of steps may have up to 50 meV left. The size correction (after Kumagai and Oba) uses a static permittivity of 6.7 to 7.5 by axis. Of the structures in PBEsol, 100 began from random distortions, at charges of +6, +5, +4, +3, +2, +1, 0, −1 and −2, and one of these came to no usable end. Where PBEsol left other forms near the best there, the lowest few were relaxed in r²SCAN too. Last, nine in PBEsol began from the best structure of a nearby charge. That stage, with its finds carried to nearby charges, lowered the first supercell's own state by 0.14 eV at +3 and 0.17 eV at −2. Since the first supercell's size can decide between close structures, one more of them, at a charge of +4, was relaxed in r²SCAN in a larger one too. No clearly lower state came of that.", "No charge more positive than +6 was calculated, though it may reach one, so a level may be missing, and the formation energy too high.", "An electron that might trap itself beside it wasn't sought.", "Only the nearest neighbours are listed, so longer bonds may be left out.", "Every value leaves out spin–orbit coupling, which in r²SCAN hardly changes the host's gap.", "The host was relaxed with its symmetry kept. On a coarser k-mesh that both codes took, VASP's gap with the supercell's PAW files differs from our DFT code's in HSE06 by +0.000 eV (+0.0%), and in DD-RSH-CAM by −0.006 eV (−0.1%).", "DD-RSH-CAM's share of exact exchange comes from the electronic permittivity in r²SCAN, and wasn't made self-consistent. Fitted to the screening in the random-phase approximation on r²SCAN's bands, its inverse range is 1.55 Å⁻¹.", "The search can still miss a lower structure. In 91 settled defects of a random sample, twelve further random starting structures at each charge that they held lowered the least energy at some Fermi level by over 0.1 eV in 11, in r²SCAN's first supercell. The median of those falls was 0.4 eV (17% of the gap), and the largest 1.9 eV. Counting unstable charges too, 27 of 424 states fell by over 0.1 eV. This record's values include no such further random structures.", "At a charge of +3 and −2, the stage with random starts replaced the search's earlier state, for a gain of under 0.5 eV. That earlier state didn't go on to any larger supercell or hybrid, where it could be the lower. ", "To scale any error here, 0.1 eV is 1% of this crystal's gap in HSE06. The tests and other runs of ours that the methods' notes cite mostly used earlier builds of the programs."], "on r²SCAN": ["Aligned by the mean electrostatic potential, HSE06's valence-band top lies 0.89 eV below r²SCAN's, and its conduction-band bottom 0.10 eV above r²SCAN's, whose gap is 8.57 eV with the supercell's settings. Unless it is said below, a deep level stays put while those edges move, so its depth changes by that edge's shift.", "With r²SCAN, VASP also relaxed the states that are stable or nearly so in a larger supercell, of 224 atoms whose images lie 12.5 Å apart, and corrected them likewise. That changed their energies by −1.17 eV at +6, −0.84 eV at +5, −0.88 eV at +4, −0.27 eV at +3, −0.21 eV at +2, −0.10 eV at +1, −0.12 eV at 0, −0.23 eV at −1 and −0.44 eV at −2. The results include those changes, while the structures and the relaxation that follows a capture are the first cell's. Any other charge takes the change of the nearest one that was repeated. Counting from the valence-band top, the first cell alone gave (+6/+4) at 0.19 eV; (+4/+3) at 0.19 eV; (+3/+2) at 0.92 eV; (+2/+1) at 1.66 eV; (+1/0) at 2.44 eV; (0/−2) at 9.12 eV. A still larger cell might move (+6/+4), (+4/+3), (+2/+1), (0/−2) and the formation energy by up to as much again, either way.", "The level (+6/+4) takes more than one electron at once (negative U), and there the charge +5 lies 0.38 eV higher. The level (0/−2) takes more than one electron at once (negative U), and there the charge −1 lies 0.19 eV higher.", "At a charge of 0, it has 4 Be at 1.99 Å, where O had 4 Be at 1.64 Å. At a charge of −2, it has 4 Be at 1.99 to 2.07 Å, where O had 4 Be at 1.64 Å, and one Be atom has moved 0.9 Å away from the defect's site.", "At a charge of +1 the defect can capture an electron from the conduction-band bottom, which frees 7.14 eV. The atoms then move, by 1.2 amu^½ Å in mass-weighted distance, and give 1.43 eV to phonons, so the emission peaks at 5.71 eV. Of that relaxation, 0.42 eV is the correction for the cell's size, mostly for the ions' polarisation beyond it. The motion and its forces are only those within the cell. By the forces that set off that motion, the phonons' mean energy is 92 meV, and so the Huang–Rhys factor is 16. That makes the band 0.85 eV wide at half its height in the cold, and 0.88 eV at 300 K. The two states' parabolas cross 5.7 eV up, which is the classical barrier to capture without light. Any error in HSE06's gap passes into these energies. Stiff modes rule the phonons' mean energy, so the Huang–Rhys factor is a lower bound. In our tests of an earlier version of this method in GaN, emission peaks were 0.15 to 0.9 eV too low, or 4 to 26% of its gap.", "At a charge of +6 the correction for the cell's size is 11.1 eV. It takes the charge as a point, and hasn't been tested here at so high a charge, so what rests on that state is less sure than usual.", "O₂ is taken as no richer than at 1000 K and 1 bar, and all else is at 0 K. With the Fermi level less than 0.29 eV above the valence-band top its energy is below zero, so it would form until it had pushed the Fermi level back.", "The supercell's shape and volume were held, and the strain around this Se reaches its images, so the formation energies may be too high or too low.", "The size correction reaches 11.1 eV in the first supercell, so the energy at a charge of +6, +5, +4 and +3 is less sure. The level (+6/+4) lies inside r²SCAN's own valence band, and would leave the gap if it moved with that edge to HSE06's. The level (+4/+3) lies inside r²SCAN's own valence band, and would leave the gap if it moved with that edge to HSE06's. By this method, the last hole at a charge of +6 is bound hardly more deeply, if at all, than one that traps itself in the perfect crystal, which gains 0.62 eV with its self-interaction avoided. So it may belong or pass to the host, and that charge may not be stable. By this method, the last two electrons at a charge of −2 leave the spin as it was, and this Se's bonds about as long. So they may be a pair that the perfect crystal would trap too, which wasn't calculated, and that charge may not be the defect's own. The charge +3 is stable by only 0.08 eV, which is within this method's error, so it may not be stable at all. Its structure at a charge of +6 and +4 isn't described here, and may differ by bonds that are broken or made. HSE06 often makes so wide a gap too narrow, by a few tenths of an eV or, in the widest, by over 2 eV, so levels may lie further from one edge or both than is given, and one just inside the true gap may be missed. The edges' error also passes into the formation energies of charged states, and of those with a shallow or localised carrier.", "The chemical potentials rest on energies at 0 K in r²SCAN, by our DFT code, of the elements, the host and any competing phases, each relaxed within its symmetry and searched for lower magnetic states in small cells. Those phases were picked from lists of known and predicted crystals by earlier calculations and learned potentials' estimates, so one may have been missed. Unmeasured cells that seem to be only the host with a little of the guest weren't counted.", "The formation energy depends only on the difference between the two chemical potentials, and other pairs may give the same.", "Between the charges 0 and −2 this Se's Bader charge changes by only 0.01 e, so the carriers that make that difference probably lie mostly on the host's atoms."], "on HSE06": ["Our DFT code then relaxed the perfect cell and ten of the defect's structures in HSE06, on the same lattice. The perfect cell's atoms hardly moved. The valence-band top and the gap of 9.56 eV are HSE06's by our DFT code for the crystal's own cell, whose atoms were relaxed likewise, but on a k-mesh and with its symmetry kept. That hardly changed the gap.", "At each structure's end our DFT code searched for a lower electronic state, with the net spin free. The atoms were held in that search, so it can miss a state that is lower only once they have moved. For the states that count it found none more than 0.03 eV lower.", "With r²SCAN, VASP also relaxed the states that are stable or nearly so in a larger supercell, of 224 atoms whose images lie 12.5 Å apart, and corrected them likewise. That changed their energies by −1.17 eV at +6, −0.84 eV at +5, −0.88 eV at +4, −0.27 eV at +3, −0.21 eV at +2, −0.10 eV at +1, −0.12 eV at 0, −0.23 eV at −1 and −0.44 eV at −2. HSE06 wasn't run in that cell, and its energies at those charges are given the same changes. A still larger cell might move a level by up to as much again, either way. Any other charge takes the change of the nearest one that was repeated.", "As the Fermi level rises through the gap, the defect's charge goes from +6 to +4, then +2, then +1, then 0, then −2. (+6/+4) lies 0.32 eV above the valence-band top and 9.24 eV below the conduction-band bottom. It takes more than one electron at once (negative U), and there the charge +5 lies 0.42 eV higher. (+4/+2) lies 0.81 eV above the valence-band top and 8.76 eV below the conduction-band bottom. It takes more than one electron at once, but there the charge +3 lies 0.04 eV higher, so near that a negative U isn't shown. (+2/+1) lies 1.80 eV above the valence-band top and 7.77 eV below the conduction-band bottom. (+1/0) lies 2.21 eV above the valence-band top and 7.35 eV below the conduction-band bottom. (0/−2) lies 8.76 eV above the valence-band top and 0.81 eV below the conduction-band bottom. It takes more than one electron at once (negative U), and there the charge −1 lies 0.34 eV higher.", "Counting from the valence-band top, the study from r²SCAN's energies, in the same gap, has (+6/+4) at 0.33 eV; (+4/+3) at 0.81 eV; (+3/+2) at 0.98 eV; (+2/+1) at 1.77 eV; (+1/0) at 2.42 eV; (0/−2) at 8.96 eV.", "The defect's own relaxation in HSE06 gained 0.02 eV at +6, 0.03 eV at +5, 0.03 eV at +4, 0.02 eV at +3, 0.02 eV at +2, 0.00 eV at +1, 0.00 eV at 0, 0.02 eV at −1 and 0.02 eV at −2.", "At a charge of +1 the defect can capture an electron from the conduction-band bottom, which frees 7.35 eV. The atoms then move, by 1.2 amu^½ Å in mass-weighted distance, and give 1.47 eV to phonons, so the emission peaks at 5.89 eV. Of that relaxation, 0.42 eV is the correction for the cell's size, mostly for the ions' polarisation beyond it. The motion and its forces are only those within the cell. By the forces that set off that motion, the phonons' mean energy is 91 meV, and so the Huang–Rhys factor is 16. That makes the band 0.86 eV wide at half its height in the cold, and 0.89 eV at 300 K. The two states' parabolas cross 5.9 eV up, which is the classical barrier to capture without light. Any error in HSE06's gap passes into these energies. Stiff modes rule the phonons' mean energy, so the Huang–Rhys factor is a lower bound. This hybrid's light, as it's calculated here, wasn't checked against measurement.", "At a charge of +6 the correction for the cell's size is 9.5 eV. It takes the charge as a point, and hasn't been tested here at so high a charge, so what rests on that state is less sure than usual.", "In the study in r²SCAN, the last hole at a charge of +6 is bound hardly more deeply, if at all, than one that traps itself in the perfect crystal, which gains 0.62 eV with its self-interaction avoided. So it may belong or pass to the host, and that charge may not be stable. In the study in r²SCAN, the last two electrons at a charge of −2 leave the spin as it was, and this Se's bonds about as long. So they may be a pair that the perfect crystal would trap too, which wasn't calculated, and that charge may not be the defect's own. HSE06 often makes so wide a gap too narrow, by a few tenths of an eV or, in the widest, by over 2 eV, so levels may lie further from one edge or both than is given, and one just inside the true gap may be missed."], "on DD-RSH-CAM": ["Our DFT code then relaxed the perfect cell and ten of the defect's structures in DD-RSH-CAM, on the same lattice. The perfect cell's atoms hardly moved. The valence-band top and the gap of 11.66 eV are DD-RSH-CAM's by our DFT code for the crystal's own cell, whose atoms were relaxed likewise, but on a k-mesh and with its symmetry kept. That narrowed the gap by 0.01 eV. DD-RSH-CAM's share of exact exchange falls from 100% at short range to 34% at long range, which is the inverse of the crystal's electronic permittivity, and is half way between at 0.3 Å.", "At each structure's end our DFT code searched for a lower electronic state, with the net spin free. The atoms were held in that search, so it can miss a state that is lower only once they have moved. For the states that count it found none more than 0.03 eV lower.", "With r²SCAN, VASP also relaxed the states that are stable or nearly so in a larger supercell, of 224 atoms whose images lie 12.5 Å apart, and corrected them likewise. That changed their energies by −1.17 eV at +6, −0.84 eV at +5, −0.88 eV at +4, −0.27 eV at +3, −0.21 eV at +2, −0.10 eV at +1, −0.12 eV at 0, −0.23 eV at −1 and −0.44 eV at −2. DD-RSH-CAM wasn't run in that cell, and its energies at those charges are given the same changes. A still larger cell might move a level by up to as much again, either way. Any other charge takes the change of the nearest one that was repeated.", "As the Fermi level rises through the gap, the defect's charge goes from +6 to +4, then +2, then +1, then 0, then −2. (+6/+4) lies 1.81 eV above the valence-band top and 9.85 eV below the conduction-band bottom. It takes more than one electron at once (negative U), and there the charge +5 lies 0.49 eV higher. (+4/+2) lies 2.20 eV above the valence-band top and 9.46 eV below the conduction-band bottom. It takes more than one electron at once, but there the charge +3 lies 0.10 eV higher, so near that a negative U isn't shown. (+2/+1) lies 3.23 eV above the valence-band top and 8.43 eV below the conduction-band bottom. (+1/0) lies 3.54 eV above the valence-band top and 8.12 eV below the conduction-band bottom. (0/−2) lies 10.21 eV above the valence-band top and 1.45 eV below the conduction-band bottom. It takes more than one electron at once (negative U), and there the charge −1 lies 0.41 eV higher.", "Counting from the valence-band top, the study from r²SCAN's energies, in HSE06's gap of 9.6 eV, has (+6/+4) at 0.33 eV; (+4/+3) at 0.81 eV; (+3/+2) at 0.98 eV; (+2/+1) at 1.77 eV; (+1/0) at 2.42 eV; (0/−2) at 8.96 eV. That puts (+6/+4) 9.23 eV, (+4/+3) 8.75 eV, (+3/+2) 8.59 eV, (+2/+1) 7.79 eV, (+1/0) 7.14 eV and (0/−2) 0.61 eV below HSE06's conduction-band bottom.", "At a charge of 0, it has 4 Be at 2.00 Å, where O had 4 Be at 1.64 Å. At a charge of +1, with one unpaired electron and 59% of the atoms' spin on one Se, it has 4 Be at 2.03 to 2.35 Å, where O had 4 Be at 1.64 Å, and one Be atom has moved 0.7 Å away from the defect's site. At a charge of +4, it has 2 O at 1.80 Å, where O had 4 Be at 1.64 Å (of which 4 Be are now 2.20 to 2.40 Å away), and lies 0.6 Å off the site, and one Be atom has moved 1.1 Å away from the defect's site.", "The defect's own relaxation in DD-RSH-CAM gained 0.14 eV at +6, 0.15 eV at +5, 0.13 eV at +4, 0.09 eV at +3, 0.06 eV at +2, 0.02 eV at +1, 0.01 eV at 0, 0.03 eV at −1 and 0.05 eV at −2.", "At a charge of +1 the defect can capture an electron from the conduction-band bottom, which frees 8.12 eV. The atoms then move, by 1.3 amu^½ Å in mass-weighted distance, and give 1.58 eV to phonons, so the emission peaks at 6.55 eV. Of that relaxation, 0.43 eV is the correction for the cell's size, mostly for the ions' polarisation beyond it. The motion and its forces are only those within the cell. By the forces that set off that motion, the phonons' mean energy is 92 meV, and so the Huang–Rhys factor is 17. That makes the band 0.90 eV wide at half its height in the cold, and 0.92 eV at 300 K. The two states' parabolas cross 6.8 eV up, which is the classical barrier to capture without light. Any error in DD-RSH-CAM's gap passes into these energies. Stiff modes rule the phonons' mean energy, so the Huang–Rhys factor is a lower bound. This hybrid's light, as it's calculated here, wasn't checked against measurement.", "At a charge of +6 the correction for the cell's size is 9.5 eV. It takes the charge as a point, and hasn't been tested here at so high a charge, so what rests on that state is less sure than usual.", "In the study in r²SCAN, the last hole at a charge of +6 is bound hardly more deeply, if at all, than one that traps itself in the perfect crystal, which gains 0.62 eV with its self-interaction avoided. So it may belong or pass to the host, and that charge may not be stable. In the study in r²SCAN, the last two electrons at a charge of −2 leave the spin as it was, and this Se's bonds about as long. So they may be a pair that the perfect crystal would trap too, which wasn't calculated, and that charge may not be the defect's own. In our tests on oxides of Zn, Cd or main-group metals, DD-RSH-CAM's gap was usually wider than the measured one, in nine of them by 0.7 eV on average. So this gap may be too wide, and levels may lie nearer one edge or both than is given."]}, "run_times": ["HSE06 single point, with a search for lower states, in our DFT code, 2 runs (104 atoms): 123 to 157 s each on 8 vCPUs (AMD EPYC, Intel Xeon).", "HSE06 relaxation, with a search for lower states, in our DFT code, 11 runs (104 atoms): 61 to 2,434 s each on 8 vCPUs (AMD EPYC, Intel Xeon).", "HSE06 band edges of the host in our DFT code, 2 runs (4 atoms): 5 to 6 s each on 16 vCPUs (AMD EPYC).", "HSE06 relaxation of the host's own cell in our DFT code (4 atoms): 7 s on 8 vCPUs (AMD EPYC).", "DD-RSH-CAM single point, with a search for lower states, in our DFT code, 2 runs (104 atoms): 208 to 230 s each on 8 vCPUs (AMD EPYC).", "DD-RSH-CAM relaxation, with a search for lower states, in our DFT code, 11 runs (104 atoms): 119 to 2,865 s each on 8 vCPUs (AMD EPYC, Intel Xeon).", "DD-RSH-CAM band edges of the host in our DFT code (4 atoms): 6 s on 16 vCPUs (AMD EPYC).", "DD-RSH-CAM relaxation of the host's own cell in our DFT code (4 atoms): 14 s on 8 vCPUs (AMD EPYC).", "DD-RSH-CAM band edges of the host in our DFT code (4 atoms): 28 s on 8 vCPUs (Intel Xeon).", "HSE06 single point of a reference in our DFT code, 2 runs (2 to 3 atoms): 10 to 26 s each on 8 vCPUs (AMD EPYC).", "r²SCAN single point, with a search for lower states, in our DFT code, 8 runs (104 atoms): 44 to 113 s each on 8 vCPUs (Intel Xeon).", "r²SCAN single point of a reference in our DFT code, 2 runs (2 to 3 atoms): 4 to 9 s each on 8 vCPUs (AMD EPYC).", "G₀W₀ of the host in our DFT code (4 atoms): 12 s on 16 vCPUs (Intel Xeon).", "G₀W₀ of a doped supercell in our DFT code, 4 runs (104 atoms): 60 to 179 s each on 16 vCPUs (AMD EPYC, Intel Xeon)."]}